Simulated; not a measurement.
{"property": "core-level binding energies and their shifts (XPS)", "surface": "bare Si(100), with buckled dimers (p(2×2))", "species": "GaCl3 (gallium trichloride), after a reaction on the surface. It is split into Ga (bonded to the surface's Si) and 3 × Cl (bonded to the surface's Si). Within the adsorbate 3 Ga–Cl bonds opened.", "structure_from": "r²SCAN+rVV10 in our DFT code relaxed it, after a search with a learned potential. That search was for the whole adsorbate and met this product on the way, so other products may lie lower, and the barrier to it wasn't calculated. In that functional it lies at -3.69 eV from the clean slab and the free adsorbate.", "series": ["Core levels of the products of the adsorption of compounds of Ga on bare Si(100), with buckled dimers (p(2×2)), changing the ligands", "Core levels of the products of the adsorption of the compounds MCl3 on bare Si(100), with buckled dimers (p(2×2)), changing the central atom M", "Core levels of the products of the adsorption of GaCl3 on Si(100), changing how the surface is ended"], "slab": "The slab was cut from the bulk crystal, with 7 atomic layers and an H-capped back. The lowest 2 layers and their H are held. Here its cell has 56 Si, 16 H, Ga and 3 Cl in all, on 1.18 nm², which makes 0.85 of the added species per nm². The p(2×2) buckling stands in for the real face's closely related c(4×2).", "definition": "A binding energy is the energy that takes one electron out of that atom's core shell, with the other electrons relaxed and the nuclei held, as in the main line of an X-ray photoelectron spectrum (XPS). It counts from the clean face's vacuum level, with the substrate's own lines held where they are on the clean face, as spectra are aligned in practice. A measured spectrum counts from the sample's Fermi level, and so lies several eV lower, so it's the distances between the lines here, the substrate's included, that compare with one. A shift is this line less the other, so that a positive one is a higher binding energy. Its initial-state part is the change in the depth of the shell's Kohn–Sham level without a hole, and its final-state part is the rest, which is negative where the hole is better screened. Satellites, multiplets and vibrations are left out.", "method": "Plane-wave PAW DFT in VASP 6.6.1, in r²SCAN, HSE06 and PBEsol, all on that one structure, with a cutoff of 450 eV, real-space projectors, Gaussian smearing of 0.05 eV, a shifted 2×2 mesh, and the Coulomb kernel cut off across the vacuum. The PAW files are Si_GW, H, Ga_d and Cl_GW. Each energy is the difference of two self-consistent total energies, with and without the hole (ΔSCF). The hole is spherical and has no spin, and the rest of the core is frozen. The runs have no spin. The electron leaves the slab. Our own classical correction turns the thin slab, with a hole in every cell, into a thick solid with one hole. It treats the hole as a charge in a layered dielectric (after Komsa and Pasquarello, Phys. Rev. Lett. 110, 095505, 2013), whose permittivity is the slab's own answer to a field in r²SCAN. With a hole the bands' fillings are held, with few or no empty bands, so VASP's warnings of too few bands and of their order are expected. The energy is minimised until a step gains under 3 meV, or for at most 16 steps (twice, if those still gain over 30), in PBEsol from the ground state's orbitals, and then in each other functional from the last one's. That aims at the state which grows out of the ground state, though where the hole pulls an empty level down, electrons can drift into it. HSE06 took one point of that mesh, plus r²SCAN's change from there to the whole mesh. Charges are Bader's, from critic2, and count the hole's own. They're only a rough guide to a shift, since a hole makes its atom's basin swell, and the border between two atoms of one element moves easily. So a species' gain of Bader electrons overstates what the hole draws from the slab, most of all where its atom is bonded to the surface. A bond here is a distance within about 0.4 Å of the sum of two covalent radii.", "scale": "The calculation gives only differences, so each functional is made to match one measured line of each element, which no shift depends on: Ga 2p3/2 at 1116.4 eV from the Fermi level in gallium (as given by the X-Ray Data Booklet), with HSE06 made to match r²SCAN on GaMe3 gas instead; Cl 2p3/2 at 207.39 eV in HCl gas (as given by Beach, 1985); Si 2p3/2 at 107.1 eV in SiH4 gas (our estimate from the 107.3 eV that Ozaki et al., 2016 give for Si 2p, which we take for the doublet's centre). ", "known_errors": "Our lab check was on bare and ended faces of Si, Ge, diamond and SiC, small organic molecules on Si and Ge, and bare III–V faces. r²SCAN missed 31 measured shifts between two lines of one element in one sample by 0.12 eV on average, or 25% of their mean size (HSE06 by 0.12 eV and PBEsol by 0.14 eV), and by 0.6 at most, and had the right sign in 24 of the 25 of 0.2 eV or more. It missed 6 distances between lines of unlike elements by 0.17 eV on average, or 0.06% (HSE06 by 0.16 eV and PBEsol by 0.24 eV), and by 0.3 at most. In a change of those from one species or surface to another it missed by 0.23 eV, or 25% of the changes' mean size. That met our own marks. It had no case like this one, with such a species on this sort of substrate, so these values' errors may be larger. The scale of Ga is set in a metallic crystal, and carries over to other materials less well. On such scales r²SCAN's binding energies of gases were off from measurements by -0.1 to +0.1 eV for Sn, -1.2 to -0.3 eV for Ti, -1.1 to -0.3 eV for Cr, +0.3 to +0.4 eV for Fe and +0.2 to +0.9 eV for Co (at most 0.3%), and no other element was tested. A distance between such a line and another element's has that error too, and shifts between like compounds should be surer. On the molecules by which we chose the PAW files, r²SCAN's shifts differed on average from those of all-electron PySCF, whose whole core relaxes, by 0.04 eV for Ga (2%; 4 molecules; 0.29 eV in the final-state part alone), 0.09 eV for Cl (3%; 7 molecules; 0.03 eV in the final-state part alone) and 0.18 eV for Si (7%; 6 molecules; 0.11 eV in the final-state part alone). In tests on a few insulators and semiconductors, a line moved by 0.03 eV on average and 0.16 at most with the holes twice as far apart, at the same coverage (21 holes, in PBEsol); by 0.03 eV on average and 0.10 at most with a thicker slab (9 holes, in PBEsol); by 0.01 eV on average and 0.08 at most with a finer k-mesh (15 holes, in PBEsol); by 0.03 eV on average and 0.13 at most with a cutoff of 600 eV and exact projectors (9 holes, in r²SCAN). No shift of a surface species from a free molecule was checked against measurements, and such a one also has the error of the face's vacuum level. The lines are for this coverage, and include the field of the species in the other cells. In three PBEsol tests outside metals, a quarter of the coverage moved a line by 0.14 to 0.37 eV, or 14 to 27% of the species' change to the vacuum level. A line also depends on its structure: bonds 0.02 Å shorter moved one molecule's Hf 4f by 0.22 eV.", "substrate": {"about": "Its own lines are of a hole on one atom near the clean slab's middle, which is only 4 Å under its outermost atoms, moved by their initial-state shifts to the mean of that element's atoms there.", "binding_energy_eV": {"Si 2p3/2": {"r²SCAN": 104.24, "HSE06": 104.29, "PBEsol": 104.34}}, "standard_deviation_of_those_atoms'_levels_in_r²SCAN_eV": {"Si": 0.17}, "electronic_permittivity_in_the_slab's_middle_in_r²SCAN": 12.2, "change_of_the_vacuum_level_from_the_clean_face's_in_r²SCAN_eV": -0.16}, "lines": [{"line": "Ga 2p3/2", "atom": "Ga1", "which_is": "Ga, bonded to Si of the surface", "atoms_like_it_with_itself": 1, "bond_lengths_ang": {"surface Si": [2.67]}, "height_over_the_clean_face's_outermost_heavy_atom_ang": 2.4, "binding_energy_eV": {"r²SCAN": 1122.85, "HSE06": 1122.91, "PBEsol": 1122.73}, "in_r²SCAN": {"bader_charge_without_and_with_the_hole_e": [0.51, 0.77], "species'_gain_of_bader_electrons_with_the_hole": 0.62, "correction_for_the_hole's_images_already_included_eV": 2.59}}, {"line": "Cl 2p3/2", "atom": "Cl2", "which_is": "Cl, bonded to Si of the surface", "atoms_like_it_with_itself": 3, "bond_lengths_ang": {"surface Si": [2.13]}, "height_over_the_clean_face's_outermost_heavy_atom_ang": 1.7, "binding_energy_eV": {"r²SCAN": 204.11, "HSE06": 204.04, "PBEsol": 204.07}, "in_r²SCAN": {"bader_charge_without_and_with_the_hole_e": [-0.76, -0.05], "species'_gain_of_bader_electrons_with_the_hole": 0.22, "range_of_the_like_atoms'_initial-state_shifts_from_this_one_eV": [-0.08, 0.21], "correction_for_the_hole's_images_already_included_eV": 2.6}}, {"line": "Si 2p3/2", "atom": "Si3", "which_is": "surface Si bonded to 3 Si, and to Cl of the species", "atoms_like_it_with_itself": 3, "bond_lengths_ang": {"Si": [2.34, 2.36, 2.41], "species Cl": [2.12]}, "height_over_the_clean_face's_outermost_heavy_atom_ang": -0.4, "binding_energy_eV": {"r²SCAN": 105.13, "HSE06": 105.21, "PBEsol": 105.14}, "shifts": [{"from": "the substrate's own line", "eV": {"r²SCAN": 0.88, "HSE06": 0.91, "PBEsol": 0.8}, "initial-state_part_in_r²SCAN_eV": 0.71, "final-state_part_in_r²SCAN_eV": 0.17}], "in_r²SCAN": {"bader_charge_without_and_with_the_hole_e": [0.5, -0.58], "range_of_the_like_atoms'_initial-state_shifts_from_this_one_eV": [-0.05, 0.12], "correction_for_the_hole's_images_already_included_eV": 2.42}}, {"line": "Si 2p3/2", "atom": "Si4", "which_is": "surface Si bonded to 3 Si, and to Ga of the species", "atoms_like_it_with_itself": 1, "bond_lengths_ang": {"Si": [2.36, 2.37, 2.4], "species Ga": [2.67]}, "height_over_the_clean_face's_outermost_heavy_atom_ang": -0.1, "binding_energy_eV": {"r²SCAN": 103.81, "HSE06": 103.84, "PBEsol": 103.96}, "shifts": [{"from": "the substrate's own line", "eV": {"r²SCAN": -0.44, "HSE06": -0.45, "PBEsol": -0.38}, "initial-state_part_in_r²SCAN_eV": -0.41, "final-state_part_in_r²SCAN_eV": -0.03}], "in_r²SCAN": {"bader_charge_without_and_with_the_hole_e": [0.04, -1.25], "correction_for_the_hole's_images_already_included_eV": 2.45}}], "agreement_of_the_functionals": {"shifts_whose_sign_they_agree_on": 2, "shifts_whose_sign_they_disagree_on": 0, "their_mean_span": "0.10 eV, or 14% of the shifts' mean size"}, "clean_face's_top_atoms'_binding_energies_in_r²SCAN_eV": ["Si bonded to 3 Si, 0.0 Å deep: 103.74", "Si bonded to 4 Si, 1.5 Å deep: 104.27", "Si bonded to 3 Si, 0.7 Å deep: 104.46"], "structure": {"about": "In Å, with z along the outward normal. The atoms with lines are numbered, and the rest of the species and the slab's nearest atoms follow.", "cell_ang": [[10.872, 0.0, 0.0], [0.0, 10.872, 0.0], [0.0, 0.0, 22.0]], "atoms": ["Ga1 0.00 0.00 0.00", "Cl2 -1.59 2.53 -0.76", "Si3 -2.13 -2.27 -2.80", "Si4 0.56 0.36 -2.58", "Cl -4.37 -0.10 -0.80", "Cl -1.50 -2.53 -0.79", "Si -3.84 -0.58 -2.76", "Si -1.09 2.10 -2.78", "Si -0.34 -1.31 -3.99", "Si -3.13 -4.11 -3.88", "Si 2.29 1.31 -3.89", "Si -4.32 -2.78 -5.43", "Si -1.66 -0.05 -5.46"]}, "run_times": ["the ground state of a slab in VASP, in PBEsol and then r²SCAN, with its answer to a field (76 atoms): 342 s on 16 vCPUs (AMD EPYC).", "the ground state of a slab in VASP, in PBEsol and then r²SCAN and then HSE06 (76 atoms): 636 s on 16 vCPUs (AMD EPYC).", "a core hole of a slab in VASP, in PBEsol and then r²SCAN, 4 runs (76 atoms): 218 to 274 s each on 16 vCPUs (AMD EPYC, Intel Xeon).", "a core hole of a slab in VASP, in PBEsol and then r²SCAN and then HSE06, 4 runs (76 atoms): 341 to 412 s each on 16 vCPUs (AMD EPYC)."]}